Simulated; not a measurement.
{"formula": "Ca2PtCu3Al4", "space_group": "P-4m2", "property": "optical response and colour of a metal", "method": {"name": "r²SCAN", "program": "dft", "known_error": "In our tests on 21 metals, its reflectance near 633 nm missed the measured one by 4 percentage points in the median, but by 19 to 28 in copper, TiN and AuAl₂, and in an earlier test by 38 in VN."}, "notes": ["The spectrum is that of independent particles, without local fields or spin–orbit coupling. The free electrons' damping isn't calculated, but taken as 0.1 eV. The transitions between bands are smeared by 0.1 eV, and their lifetimes, which would smooth peaks and dips, are left out.", "A reflectance is a flat surface's at normal incidence, and the colour is that of its mirror reflection in daylight. They and ε are means over polarisations. The film is free-standing and has that mean ε, and the sunlight is AM1.5G. The sphere is far smaller than the wavelength, and a value for a range is a mean over photon energy.", "r²SCAN puts the filled d bands of Cu too high, so any transitions from them begin too low, in a true metal by some tenths of an eV.", "The lowest plasmon is taken as the first energy at which ε₁ rises through zero with an ε₂ under 2, or under 5 if that zero is sharp. The strongest peak of energy loss can lie far higher. Over 8 eV ε₁ often grazes zero, so the plasmon can be many eV wide, and another zero could have counted. Its energy hasn't been tested against measurement."], "structure": {"cell": {"a": 4.156, "c": 10.404}, "sites": [["Ca", "2g", 0, 0.5, 0.251], ["Pt", "1a", 0, 0, 0], ["Cu", "1b", 0.5, 0.5, 0], ["Cu", "2g", 0, 0.5, 0.6343], ["Al", "1c", 0.5, 0.5, 0.5], ["Al", "1d", 0, 0, 0.5], ["Al", "2g", 0, 0.5, 0.872]], "relaxed_in": "r²SCAN", "starting_structure": "a calculated one from the Alexandria database"}, "values": {"unscreened_plasma_energy_of_free_electrons_eV": 5.37, "least_unscreened_plasma_energy_over_polarisations_eV": 3.76, "polarisation_of_plasmon_and_onset": "across c", "lowest_plasmon_eV": 13.5, "interband_onset_eV": null, "reflectance_percent": {"450 nm": 61, "550 nm": 72, "633 nm": 72, "650 nm": 71}, "permittivity_at_633_nm": {"ε1": -13, "ε2": 13}, "interband_ε2": {"0.5 eV": 113, "0.75 eV": 70, "1 eV": 34, "1.25 eV": 23, "1.5 eV": 14, "2 eV": 12, "3 eV": 4.9, "5 eV": 5.5}, "plasmonic_quality_−ε1/ε2_at_633_nm": 0.99, "colour_CIELAB": {"L*": 87, "a*": -1, "b*": 8, "C*": 9}, "sunlight_absorbed_by_an_opaque_piece_percent": 26, "daylight_through_a_10_nm_film_percent": 36, "width_of_hyperbolic_range_eV": 0.0, "absorption_of_a_small_sphere_in_water_um2_per_um3": {"400 to 700 nm": 30, "700 to 1350 nm": 3.4}, "mean_interband_ε2_from_800_to_2500_nm": 47}, "ground_state": {"method": "r²SCAN", "program": "dft", "energy_above_hull_meV_per_atom": 87, "magnetic_order": "none"}, "notes_on_the_results": {"notes": ["The free electrons' plasma energy is 5.37 eV (6.0 across c and 3.8 along c). The plasmon is given for light polarised across c, where the crystal conducts best. With the transitions between bands, the lowest plasmon lies at 13.50 eV, where that polarisation's ε₁ rises through zero and ε₂, with the free electrons' part, is 0.75. By axis, the lowest plasmons are: none under 8 eV across c and 3.14 eV along c.", "Up to 8 eV, the mean ε₂ of the transitions between bands has a local peak of 7.1 at 4.3 eV. For light polarised across c, the ε₂ of the transitions between bands is already over 1 at 0.3 eV, the lowest energy that is looked at, so no onset is given. A clear window, in which it stays under 1 just above the plasmon, is looked for only where the plasmon lies under 5 eV.", "At 633 nm, depending on the polarisation, it reflects 69% across c and 77% along c, a contrast of 8 points.", "Between 0.5 and 5 eV, a small sphere of it in water absorbs with its most prominent peak at 3.01 eV, where its cross-section for each volume is 60 μm² per μm³ and ε is −1.9 + 3.0i for the polarisation that absorbs most. By 5 eV that cross-section has risen further, to 89. The sphere's plasmon needs ε₁ near −3.5 and a small ε₂.", "From 3.15 eV to 3.70 eV, ε₁ is negative for one polarisation and positive for another, and that is the widest of several such stretches. But to count as hyperbolic it has to be larger in size than ε₂ in both, and no such range is 0.05 eV wide. Within that stretch it comes nearest at 3.28 eV, where ε is −2.7 + 5.7i across c and 2.0 + 4.3i along c."]}, "run_times": {"this_property": ["r²SCAN single point with independent-particle optics (10 atoms, 384 k-points, 192-point k-mesh for the optics, 126 bands, k·p interpolation between the k-points): 2.8 min on 4 vCPUs (AMD EPYC)."]}}